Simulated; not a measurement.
{"formula": "AuSnF6", "space_group": "P-1", "property": "refractive index and optical absorption", "method": {"name": "r²SCAN+rVV10 by independent particles, moved to HSE06's gap, without excitons, local fields, phonons or spin–orbit coupling", "program": "dft", "known_error": "We have no test on magnets, and in our tests on 54 other crystals with direct gaps over 1.2 eV, it missed the refractive index measured below the gap by 3% on average."}, "notes": ["In a magnet one shift for all transitions is crude, and those within an ion's own shell, which colour many such crystals, are missing. Local fields would lower the index and the absorption most for light polarised perpendicular to its layers. In our tests on four layered semiconductors, that index less the one within the layers was 0.2 to 0.6 too high, so a large birefringence may be half the real one, and a small one many times too small or of the wrong sign. If p, d or f levels of Au form a band edge, spin–orbit coupling mixes them, which can brighten a weak or forbidden transition, though not one that parity forbids.", "Spin–orbit coupling, which is left out, narrows the band gap by an estimated 0.14 eV, and may move the onsets by as much.", "The onsets share the error of HSE06's gap. We have no test on such magnets, and in our tests on 44 magnetic insulators of 3d metals HSE06 missed the measured gap by 0.7 eV on average.", "The remaining notes are on the crystal's structure and ground state.", "Without a U, the gap in r²SCAN+rVV10 of a compound with moments on an open d shell can be several times too narrow.", "With spin–orbit coupling a gap in r²SCAN+rVV10 is usually too narrow, so it needn't be nearer the real one than the gap without.", "r²SCAN+rVV10 can choose the wrong magnetic order, or give one to a crystal that really has none."], "values": {"refractive_index_at_long_wavelengths": 1.62, "electronic_permittivity": 2.61, "refractive_index_at_589_nm": 1.65, "refractive_index_at_589_nm_by_polarisation": {"at 57° from b": 1.57, "at 27° from a": 1.67, "at 13° from c": 1.69}, "birefringence_at_long_wavelengths": 0.101, "birefringence_at_589_nm": 0.123, "abbe_number": 23, "onset_of_direct_absorption_at_1_per_μm_eV": 3.17, "onset_above_band_gap_eV": 0.05, "onset_of_direct_absorption_at_10_per_μm_eV": 3.18, "direct_absorption_at_589_nm_per_μm": 0, "efficiency_of_an_ideal_solar_cell_0.5_μm_thick_by_direct_absorption_percent": 1.6}, "structure": {"cell": {"a": 5.107, "b": 4.966, "c": 5.602, "alpha": 69.22, "beta": 86.57, "gamma": 60.28}, "sites": [["Au", "1a", 0, 0, 0], ["Sn", "1f", 0.5, 0, 0.5], ["F", "2i", 0.1342, 0.129, 0.2741], ["F", "2i", 0.2233, 0.2114, 0.7306], ["F", "2i", 0.4745, 0.4145, 0.285]], "relaxed_in": "r²SCAN+rVV10", "starting_structure": "a calculated one from the Alexandria database"}, "ground_state": {"method": "r²SCAN+rVV10", "program": "dft", "energy_above_hull_meV_per_atom": 29, "magnetic_order": "antiferromagnetic"}, "notes_on_the_results": {"notes": ["Every transition is moved up by 1.57 eV, which makes the least direct gap 3.17 eV, as in HSE06. The band gap in HSE06 is 3.12 eV, and without phonons nothing is absorbed between the two.", "The transition across r²SCAN+rVV10's least direct gap is weak: its Kane energy 2|p|²/m is 0.04 eV, as a mean over polarisations. No transition at that point up to 3.0 eV higher has a mean Kane energy of 1 eV. But absorption is strong just above that gap, so the transition across the least direct gap doesn't describe the edge.", "The polarisations' onsets lie close together: their spread, from where one reaches 1 per μm to where all do, is 0.03 eV.", "Up to 10 eV, the mean ε₂, smoothed, has peaks of 0.17 at 4.6 eV, 1.9 at 6.6 eV, 1.5 at 7.4 eV and 1.3 at 8.7 eV.", "Sunlight (AM1.5G) offers 1.3 mA/cm² above the band gap of 3.12 eV, of which a film 500 nm thick on a mirror, with no reflection at its front, absorbs 0.6. With only the radiative loss of a perfect absorber with that gap, a film's efficiency would be 1.6%."]}, "run_times": {"this_property": ["HSE06 single point with band energies (16 atoms, 40 k-points, bands at 6 k-points, spin-polarised): 54 s on 16 vCPUs (AMD EPYC).", "r²SCAN+rVV10 single point with independent-particle optics, 2 runs (16 atoms, 189 k-points, spin-polarised): 54 s (1 k-point for the optics, 24 empty bands) and 12 min (49 empty bands) on 16 vCPUs (AMD EPYC).", "Together these used 3.6 vCPU-hours."]}}